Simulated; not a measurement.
{"formula": "Ba5Re3O15Cl", "space_group": "P6_3cm", "property": "point defect", "of": {"defect": "N on O's site", "site": ["O", "6c", 0.2965, 0, 0.6165]}, "method": {"name": "r²SCAN supercell at one k-point, searched from several starting structures in PBEsol, corrected for its size, and set against HSE06's band edges", "program": "VASP 6.6.1, with our DFT code for the band edges and the permittivity, and pydefect 0.10.1 for the correction", "known_error": "Twenty-four acceptors' levels were 0.26 eV from measured ones on average, and mostly too deep; formation energies were 0.5 eV off for Schottky and Frenkel pairs, nearly all in halides, and a like calculation of neutral oxygen vacancies was 0.8 eV off."}, "notes": ["The band edges are HSE06's, by our DFT code, 4.1 eV apart. Aligned by the mean electrostatic potential, HSE06's valence-band top lies 0.75 eV below r²SCAN's, and its conduction-band bottom 0.34 eV above r²SCAN's, whose gap is 3.01 eV with the supercell's settings. These values leave out spin–orbit coupling, which narrows the ground state's gap by 0.03 eV. Unless it is said below, a deep level stays put while those edges move, so its depth changes by that edge's shift.", "Only the nearest neighbours are listed, so longer bonds may be left out.", "The remaining notes are on the crystal's structure and ground state.", "The gap in r²SCAN is typically 20 to 30% too narrow, by our tests."], "caution": "Some of these results are doubtful; see the notes after them.", "structure": {"cell": {"a": 10.963, "c": 7.811}, "sites": [["Ba", "4b", "1/3", "2/3", 0], ["Ba", "6c", 0.2632, 0, 0.2396], ["Re", "6c", 0.3916, 0, 0.7946], ["O", "6c", 0.2965, 0, 0.6165], ["O", "12d", 0.1304, 0.5527, 0.2551], ["O", "12d", 0.1316, 0.3897, 0.9353], ["Cl", "2a", 0, 0, 0.4565]], "relaxed_in": "r²SCAN", "starting_structure": "a calculated one from the Materials Project"}, "values": {"stable_charges": null, "transition_levels": null, "formation_energy_with_fermi_level_at_valence_band_top_eV": null, "formation_energy_with_fermi_level_in_mid_gap_eV": null}, "ground_state": {"method": "r²SCAN", "program": "our DFT code", "energy_above_hull_meV_per_atom": 0, "magnetic_order": "none"}, "notes_on_the_results": {"notes": ["Charges from +3 to −1 were calculated, in a supercell of 96 atoms whose images lie 11.0 Å apart. There, at one mean-value k-point, away from Γ, VASP relaxed 21 defect structures with PBEsol, and then, with r²SCAN, the best at each charge that the defect held. A relaxation stops, often at its first step in the second functional, once it is predicted to gain under 4 meV more in the first or 8 meV in the second, and that gain is counted. One that runs out of steps may have up to 50 meV left. The size correction (after Kumagai and Oba) uses a static permittivity of 10.9 to 12.0 by axis. Of three sites it is on the one that is lowest at a charge of −1, by 0.77 and 0.88 eV in PBEsol. Its other charges were started only there, and on another site its levels may differ.", "The defect's levels aren't settled, since at a charge of +3, +2, 0 and −1 a run didn't finish or didn't settle.", "The study goes on without counting those runs of the defect, so none of the numbers below is settled. That leaves no calculated state at a charge of +3, though one there may be stable. It may lie far lower, so any formation energy below may be far too high, and any charge beyond those that were calculated is a guess. As the Fermi level rises through the gap, the defect's charge goes from +2 to +1, then 0, then −1. (+2/+1) lies 1.04 eV above the valence-band top and 3.06 eV below the conduction-band bottom. (+1/0) lies 1.56 eV above the valence-band top and 2.54 eV below the conduction-band bottom. (0/−1) lies 1.73 eV above the valence-band top and 2.37 eV below the conduction-band bottom: its hole traps itself on a pair of O that were 2.58 Å apart. That comes from the closed shell's own orbital, counted from the band edge, which avoids the self-interaction that spreads such a carrier. This level moves with that edge, so HSE06's shift is no part of its depth.", "At a charge of −1, it has 1 Re at 1.72 Å, where O had 1 Re at 1.74 Å. At a charge of +1, it has 1 O at 1.47 Å and 1 Re at 1.83 Å, where O had 1 Re at 1.74 Å, and lies 0.6 Å off the site, and one O atom has moved 2.5 Å towards the defect's site. At a charge of +2, with one unpaired electron and 85% of the atoms' spin on one N and one O, it has 1 O at 1.36 Å and 1 Re at 1.94 Å, where O had 1 Re at 1.74 Å, and lies 0.7 Å off the site, and one O atom has moved 2.6 Å towards the defect's site. At a charge of 0 the defect has the trapped hole. It is shared by two O, which close from 2.58 to 2.22 Å and hold 48% and 42% of its orbital. Farther out, one N at 2.83 Å moves most, by 0.40 Å.", "Formation energy, not settled: 1.97 eV with the Fermi level in mid-gap (−0.30 eV at the valence-band top and −0.08 eV at the conduction-band bottom), under the conditions of growth that favour the defect most, with chemical potentials, counted from the elements at 0 K, of −1.03 eV for N and −2.92 eV for O, in equilibrium with N₂ gas at 1000 K and 1 bar, elemental Re, solid Ba₁₁Re₄O₂₄ (structure by analogy) and solid Ba₃ReO₅Cl₂ from OQMD. Where the energy is below zero, the defect would form until it had moved the Fermi level.", "At a charge of 0 the defect can capture an electron from the conduction-band bottom, which frees 2.37 eV. Its luminescence isn't settled, since its levels aren't, so these numbers are only for information. The atoms then move, by 5.7 amu^½ Å in mass-weighted distance, and give 1.48 eV to phonons, so the emission peaks at 0.89 eV. Of that relaxation, 0.26 eV is the correction for the cell's size, mostly for the ions' polarisation beyond it. The motion and its forces are only those within the cell. By the forces that set off that motion, the phonons' mean energy is 50 meV, and so the Huang–Rhys factor is 29. That makes the band 0.64 eV wide at half its height in the cold, and 0.74 eV at 300 K. The two states' parabolas cross 0.13 eV up, which is the classical barrier to capture without light. Any error in HSE06's gap passes into these energies.", "At a charge of +3, +2, 0 and −1 at least one starting structure didn't settle, or rearranged the whole cell, and is left out."]}, "run_times": {"this_property": ["Our DFT code, r²SCAN single point (48 atoms, 3×3×3 k-mesh): 29 s on 4 vCPUs (AMD EPYC 9R45).", "Our DFT code, HSE06 single point with band energies (48 atoms, 12 k-points, bands at 1 k-point): 3.5 min on 32 vCPUs (Intel Xeon).", "Our DFT code, r²SCAN single point with band energies (48 atoms, 36 k-points, bands at 4 k-points): 27 s on 16 vCPUs (Intel Xeon).", "Our DFT code, r²SCAN DFPT Γ-point phonons, permittivity and Born charges with their ground state (48 atoms, 3×3×3 k-mesh, further k-points of its own for the field's response): 11 s on one H100 GPU.", "pydefect, finite-size charge corrections, 26 runs: 2 to 4 s each on 4 vCPUs, summing to 69 s.", "Its runs, timed or not, include those on the perfect crystal, and any on an element, but not those behind its hull of competing phases."]}}